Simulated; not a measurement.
{"formula": "RbTiSnCl6", "space_group": "C2", "property": "band gap", "method": {"name": "HSE06, without phonons or spin–orbit coupling, but for the values that name the coupling", "program": "dft", "known_error": "In our tests on 44 magnetic insulators of 3d metals, HSE06 missed the measured gap, mostly an edge of absorption, by 0.7 eV on average, and was usually too wide."}, "notes": ["The least direct gap is taken within one spin.", "HSE06's band edges were sought on its k-mesh, at points where the ground state's bands lie at or near their edges, and where its own levels pointed to a narrower gap. So a place that symmetry doesn't fix is usually taken from those bands, and is only rough.", "Excitations within a partly filled d shell can absorb light far below this gap.", "That is with the moments along c, and is only an estimate, since a magnet's band edges may be other states in the two methods.", "Coordinates of k are in the reciprocal axes of the conventional cell.", "The remaining notes are on the crystal's structure and ground state.", "r²SCAN+U+rVV10 can choose the wrong magnetic order, or give one to a crystal that really has none.", "A U can give moments to a compound with one d electron that really has none, as it does the metal SrVO₃, and VO₂, whose ions really pair.", "With a U, an order of the d orbitals can distort a crystal far more than it really does."], "caution": "The crystal's structure or ground state is in some doubt; see the notes after the results.", "structure": {"cell": {"a": 7.476, "b": 11.04, "c": 6.639, "beta": 92.71}, "sites": [["Rb", "2a", 0, 0, 0], ["Ti", "2b", 0, 0.3364, 0.5], ["Sn", "2b", 0, 0.6895, 0.5], ["Cl", "4c", 0.1457, 0.5022, 0.7008], ["Cl", "4c", 0.1793, 0.1888, 0.703], ["Cl", "4c", 0.2228, 0.3307, 0.2539]], "relaxed_in": "r²SCAN+U+rVV10 (U = 1.4 eV on Ti)", "starting_structure": "a calculated one from the Alexandria database"}, "values": {"band_gap_eV": 2.72, "gap_type": "indirect", "valence_top_at": "zone-boundary point k = (0, 1, 0)", "conduction_bottom_at": "near k = (0.5, 0, −0.09)", "least_direct_gap_eV": 2.77, "least_direct_gap_at": "zone-boundary point k = (0, 1, 0.5)", "band_gap_with_spin_orbit_eV": 2.72, "sizes_of_the_largest_moments_within_atomic_spheres_μB": {"Ti": 0.82}}, "ground_state": {"method": "r²SCAN+U+rVV10", "program": "dft", "energy_above_hull_meV_per_atom": 49, "band_gap_eV": 1.77, "band_gap_with_spin_orbit_eV": 1.77, "magnetic_order": "ferromagnetic", "kind_of_order_is_decided_in_this_method": false}, "notes_on_the_results": {"notes": ["Both edges belong to the majority spin.", "Spin–orbit coupling doesn't change the gap in r²SCAN+U+rVV10 on this structure, and so is taken not to change HSE06's.", "The remaining notes are on the crystal's structure and ground state.", "The crystal's relaxation moved far from the starting structure.", "The crystal's relaxation began in space group P312 with 9 atoms in the primitive cell, and didn't keep that symmetry.", "The magnetic order is undecided, since the lowest states are too close to rank with confidence."]}, "run_times": {"this_property": ["HSE06 single point with band energies (9 atoms, 30 k-points, bands at 6 k-points, spin-polarised): 27 s on 16 vCPUs (AMD EPYC)."]}}